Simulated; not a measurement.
{"formula": "Sc3Zr3IrTe2", "space_group": "P-62m", "property": "Bader charges", "method": {"name": "r²SCAN, with Bader's analysis of the density", "program": "our DFT code", "known_error": "In our tests on over 100 crystals, our DFT code's and VASP's mean charges of an element differed by 0.01 e in the median, and by about 0.3 e at most, in perchlorates, where our DFT code's match a calculation with all the electrons."}, "notes": ["A Bader charge is not an oxidation state: in a salt it's usually smaller, and in an alloy it also counts how the atoms share the space.", "Our own script averages the atoms' charges, and gives any maximum of the density on a bond between two like atoms of a non-metal or metalloid to those atoms.", "Electrons between the atoms, as in an electride, count as an atom's unless the density has a maximum there.", "The values leave out spin–orbit coupling."], "caution": "The crystal's structure or ground state is in some doubt; see the notes after the results.", "values": {"mean_charges_e": {"Sc": 1.39, "Zr": 0.79, "Ir": -2.87, "Te": -1.83}, "mean_basin_volumes_Å3": {"Sc": 11.9, "Zr": 20.4, "Ir": 31.6, "Te": 32.5}}, "structure": {"cell": {"a": 7.776, "c": 3.693}, "sites": [["Sc", "3f", 0.2432, 0, 0], ["Zr", "3g", 0.5988, 0, 0.5], ["Ir", "1b", 0, 0, 0.5], ["Te", "2c", "1/3", "2/3", 0]], "relaxed_in": "r²SCAN", "starting_structure": "a calculated one from the Open Quantum Materials Database"}, "ground_state": {"method": "r²SCAN", "program": "our DFT code", "energy_above_hull_meV_per_atom": 80, "magnetic_order": "ferromagnetic", "kind_of_order_is_decided_in_this_method": false}, "notes_on_the_results": {"notes": ["The remaining notes are on the crystal's structure and ground state.", "The magnetic order is undecided, since the lowest states are too close to rank with confidence. DFT often gives a metal weak moments that the real one lacks, so this one's may not be real.", "The moments vanish in a run with spin–orbit coupling, so the magnetic order that is given may exist only without it."]}, "run_times": {"this_property": ["Our DFT code, r²SCAN single point with Bader charges (9 atoms, 686 k-points, spin-polarised): 25 s on 16 vCPUs (AMD EPYC)."]}}